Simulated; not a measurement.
{"formula": "Ag3ScSb3Se8", "space_group": "R-3m", "property": "Mössbauer parameters", "of": {"nucleus": "121Sb"}, "method": {"name": "r²SCAN", "program": "dft", "known_error": "In our tests its isomer shifts missed 16 measured ones by 0.5 mm/s on average, and its quadrupole couplings missed 83 measured ones of various elements, three of them Sb's, by 10% in the median."}, "notes": ["The parameters are for atoms at rest. Velocities are for the γ ray of 37.13 keV. The coupling is eQVzz, for the ground level's tabulated quadrupole moment Q of −543 mb (Stone, IAEA, INDC(NDS)-0833, 2021).", "The isomer shift is against InSb, from the density at the nucleus by a straight line that is fitted to the measured shifts of 16 sites. In our tests that line put InSb itself at +0.47 mm/s, and not at zero. How well it ranks similar crystals hasn't been tested.", "Spin–orbit coupling is left out, which can move the gradients at and beside Sb. In our tests it moved some heavy elements' by next to nothing, and Bi's in Bi₂Se₃ by over half."], "caution": "Some of these results are doubtful; see the notes after them.", "structure": {"cell": {"a": 8.053, "c": 19.537}, "sites": [["Ag", "9d", 0.5, 0, 0.5], ["Sc", "3a", 0, 0, 0], ["Sb", "9e", 0.5, 0, 0], ["Se", "6c", 0, 0, 0.2475], ["Se", "18h", 0.1609, 0.8391, 0.0811]], "relaxed_in": "r²SCAN", "starting_structure": "a calculated one from the Alexandria database"}, "values": {"sites": {"Sb": {"isomer_shift_mm_per_s": -6.45, "quadrupole_coupling_mm_per_s": -1.22, "Vzz_1e21_V_per_m2": 2.79, "asymmetry": 0.24, "Vzz_axis": "towards a neighbouring Se"}}}, "ground_state": {"method": "r²SCAN", "program": "dft", "energy_above_hull_meV_per_atom": 20, "magnetic_order": "none"}, "notes_on_the_results": {"notes": ["At Sb, a coarser mesh of k-points changes the quadrupole coupling by 0.13 mm/s.", "By Löwdin's projections, Sb's valence shell holds 1.89 s and 2.45 p electrons, of which the p orbital along the axis of Vzz holds 0.81 electrons, and the two across it 0.82 each on average. These counts move charge from anions to cations, so they compare only between sites with like neighbours, and to about 0.03 electron. In our tests an imbalance of under 0.2 electron followed the gradient poorly. In a few test crystals an s electron was worth about −19 mm/s of shift, and a p electron +1."]}, "run_times": {"this_property": ["r²SCAN single point with electric field gradients (15 atoms, 8×8×8 k-mesh): 15 s on 16 vCPUs (AMD EPYC).", "r²SCAN single point with electric field gradients (15 atoms, 6×6×6 k-mesh): 41 s on 4 vCPUs (Intel Xeon).", "r²SCAN single point (15 atoms, 6×6×6 k-mesh): 2.0 min on 4 vCPUs (Intel Xeon).", "Together these used 15 vCPU-minutes."]}}